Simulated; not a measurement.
{"formula": "Au2PdAl", "space_group": "Cmcm", "property": "Mössbauer parameters", "of": {"nucleus": "197Au"}, "method": {"name": "r²SCAN", "program": "dft", "known_error": "Those of linear gold(I) were 11 to 38% too small, and those of square-planar gold(III) up to 1.9 mm/s off, most of all where the measured one is near zero."}, "notes": ["Spin–orbit coupling is left out, which can move the gradients at and beside Au. In our tests it moved some heavy elements' by next to nothing, and Bi's in Bi₂Se₃ by over half."], "values": {"sites": {"Au": {"isomer_shift_mm_per_s": null, "quadrupole_splitting_mm_per_s": -1.4, "Vzz_1e21_V_per_m2": -12.6, "asymmetry": 0.52, "Vzz_axis": "towards a neighbouring Au"}}}, "structure": {"cell": {"a": 3.013, "b": 11.323, "c": 7.594}, "sites": [["Au", "8f", 0, 0.1241, 0.058], ["Pd", "4c", 0, 0.4441, 0.25], ["Al", "4c", 0, 0.7659, 0.25]], "relaxed_in": "r²SCAN", "starting_structure": "a calculated one from the Alexandria database"}, "ground_state": {"method": "r²SCAN", "program": "dft", "energy_above_hull_meV_per_atom": 67, "magnetic_order": "none"}, "notes_on_the_results": {"notes": ["The parameters are for atoms at rest. Velocities are for the γ ray of 77.3 keV. The splitting has the sign of eQVzz, for the ground level's tabulated quadrupole moment Q of +547 mb (Stone, IAEA, INDC(NDS)-0833, 2021).", "At Au the isomer shift comes out as +1.80 mm/s.", "By Löwdin's projections in the DFT code, Au's d orbitals hold 9.67 electrons, and dxy + dx²−y² − (dxz + dyz)/2 − dz² is +0.04, with z along the axis of Vzz. These counts move charge from anions to cations, so they compare only between sites with like neighbours, and to about 0.03 electron. A positive imbalance makes Vzz more positive, but uneven p orbitals, which aren't counted, often outweigh it.", "The isomer shift is against a source in Pt, from the density at the nucleus by a straight line that is fitted to the measured shifts of 12 sites. It misses those by nearly a fifth of their range, so the shift isn't given as a value.", "The remaining notes are on the crystal's structure and ground state.", "The crystal's relaxation began in space group P2_1/m with 8 atoms in the primitive cell, and ended within 0.03 Å of the higher symmetry of space group Cmcm.", "Another structure of this formula, one from Alexandria in space group Fmmm, lies 30 meV per atom below the crystal."]}, "run_times": {"this_property": ["r²SCAN single point with electric field gradients (8 atoms, 3,240 k-points): 2.2 min on 4 vCPUs (Intel Xeon).", "r²SCAN single point with electric field gradients on a coarser k-mesh as a check (8 atoms, 1,470 k-points): 96 s on 4 vCPUs (Intel Xeon).", "r²SCAN single point (8 atoms, 800 k-points): 50 s on 4 vCPUs (Intel Xeon).", "Together these used 19 vCPU-minutes."]}}